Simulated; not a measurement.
{"subject": "Diffusion of Y along the Σ3 (111)[1-10] symmetric tilt boundary of Mo (bcc)", "series": ["Solutes and the host's own atoms diffusing along the Σ3 (111)[1-10] symmetric tilt boundary of Mo (bcc), in which the moving element changes", "Diffusion of Y along grain boundaries of Mo (bcc), in which the boundary changes", "Diffusion of Y along the Σ3 (111)[1-10] symmetric tilt boundary of metals, in which the host changes"], "method": "Plane-wave PAW r²SCAN, at a cutoff of 450 eV, with no spin–orbit coupling, zero-point energy, tunnelling or entropy. The periodic cell has 120 sites and one defect, 8.9 Å from its images. Its size is fixed, as are the atoms at its second boundary, 13.9 Å away. The perfect crystal's cell has 128 sites, and meshes that are about as dense. A learned potential proposed the defect's forms and the hops between them, some of several atoms at once, within about 4.5 Å of the boundary. An optimiser of ours then relaxed on r²SCAN's forces the forms that might be lowest, and the forms and saddles of the lowest routes, aiming at 0.03 eV/Å, on 6 k-points and with a Gaussian smearing of 0.25 eV. Those runs had no spin. It passed by those of the host's hops that the potential, corrected by the case's DFT results, put about 0.3 eV or more under their route's top. Hops in which atoms pass from site to site in a ring round the cell were left out. Each relaxed hop was traced from end to end, in steps that move no atom by more than about 1 Å, so a short one may have no points but its ends and its top. No frequencies were calculated. Each energy is a single point on 30 k-points, with a search for lower electronic states, extrapolated from a smearing of 0.15 eV. There the program solves a few k-points and interpolates to the rest, and the search's trials take a coarser mesh. The other methods are such single points on r²SCAN's deciding structures, on 30 k-points, scaled to their own volume of Mo: PBEsol (300 eV, lengths × 0.9932) and RPBE (300 eV, lengths × 1.008). Lengths, charges and moments are r²SCAN's. A route is a chain of hops that carries Y on without end, at least partly along the named direction, and its migration barrier is its highest point over that defect's lowest form. A guest and its vacancy or extra atom travel together, within about half the cell's width, so routes on which they part are left out. Each activation energy counts from the lowest state in its own cell, so where the boundary binds the mover it can have a higher one than the crystal and still carry more. An activation energy adds the cost of forming that defect from the lowest state of Y in the same cell, with the host's atoms taken from or given to the perfect crystal.", "known_errors": "In random cases without a gap, a second search, twice as hard and on another potential, changed the easiest direction's value by 0.03 eV on average (2% of the mean value), and by over 0.1 eV in 4 of 32, and the other direction's by 0.02 eV on average (1% of the mean value), and by over 0.1 eV in 3 of 32. In tests, mostly of metals' grain boundaries, a new search in a cell of about twice the area changed the easiest direction's value by 0.15 eV on average (8% of the mean value), and by over 0.1 eV in 7 of 12, and the other direction's by 0.13 eV on average (6% of the mean value), and by over 0.1 eV in 3 of 11. One ordered boundary or interface at 0 K isn't a real one, which is more disordered and has many routes.", "lab_check": "This sort missed its lab check, of activation energies in metals. Differences between guests in one metal were off by 0.41 eV, or 148% of their measured size. Differences between metals' self-diffusion were off by 0.50 eV, or 54% of their measured size. Most guests' measurements are of the triple product, which includes segregation, and were compared with the route's top over the guest in the perfect crystal. The median of three of our higher-energy boundaries stood for a polycrystal. Each was taken in its easiest direction, though a real polycrystal needs the harder ones too.", "clean_boundary": {"method": "r²SCAN", "crystal": "bcc", "sigma": 3, "disorientation_deg": 60.0, "energy_J_m2": 2.026, "excess_volume_A": 0.26, "work_of_separation_J_m2": 4.41, "roomiest_hole_radius_A": 2.1, "roomiest_hole_radius_in_the_bulk_A": 1.76, "repeat_in_coincidence_cells": 1, "found_by": "A search of 2,861 trials on interatomic potentials, ranked by the learned PET-MAD, varied the grains' slide, the boundary's number of atoms and its repeat, at the crystal's composition. r²SCAN relaxed the lowest candidates, and this is the lowest of those that ended soundly, or the simplest that ties with it. Another form lies within 3% of its energy."}, "in_the_perfect_crystal": [{"defect": "Y on a site", "searched": {"PET-MAD": {"starts": 5, "forms": 1}, "r²SCAN": {"forms": 1}}, "forms": [{"form": "A", "Y": {"neighbours_A": {"Mo": [2.81, 2.81, 2.81, 2.81, 2.81, 2.81, 2.81, 2.81, 3.18, 3.19, 3.19, 3.19, 3.19, 3.19]}, "next_atom_beyond_those_A": 4.47, "Voronoi_volume_A3": 16.9, "from_the_nearest_Mo_site_A": 0.0, "Bader_charge_e": 1.23}, "over_the_lowest_form_eV": {"r²SCAN": 0.0}}], "lowest_form_over_the_lowest_state_of_Y_here_eV": {"r²SCAN": 0.0, "PBEsol": 0.0, "RPBE": 0.0}}, {"defect": "Y in place of Mo, with one Mo vacancy", "searched": {"PET-MAD": {"starts": 25, "forms": 6, "paths": 13}, "r²SCAN": {"forms": 2, "paths": 2}}, "forms": [{"form": "A", "Y": {"neighbours_A": {"Mo": [2.77, 2.77, 2.77, 2.96, 2.96, 2.96, 3.02, 3.02, 3.02, 3.17, 3.4, 3.4, 3.4]}, "next_atom_beyond_those_A": 4.04, "Voronoi_volume_A3": 19.9, "from_the_nearest_Mo_site_A": 0.46, "Bader_charge_e": 1.33}, "emptiest_Mo_site_before_it_was_emptied": {"neighbours_A": {"Mo": [2.73, 2.73, 2.73, 2.73, 2.73, 2.73, 2.73, 2.73, 3.15, 3.15, 3.15, 3.15, 3.15, 3.15]}, "next_atom_beyond_those_A": 4.46, "Voronoi_volume_A3": 15.6}, "nearest_atom_to_that_site_now_A": 2.27, "Y_to_that_A": 2.27, "over_the_lowest_form_eV": {"r²SCAN": 0.0}}, {"form": "B", "Y": {"neighbours_A": {"Mo": [2.81, 2.81, 2.81, 2.81, 2.81, 2.82, 2.83, 2.83, 3.17, 3.17, 3.18, 3.18, 3.2, 3.2]}, "next_atom_beyond_those_A": 4.45, "Voronoi_volume_A3": 16.9, "from_the_nearest_Mo_site_A": 0.02, "Bader_charge_e": 1.24}, "emptiest_Mo_site_before_it_was_emptied": {"neighbours_A": {"Mo": [2.73, 2.73, 2.73, 2.73, 2.73, 2.73, 2.73, 2.73, 3.15, 3.15, 3.15, 3.15, 3.15, 3.15]}, "next_atom_beyond_those_A": 4.46, "Voronoi_volume_A3": 15.6}, "nearest_atom_to_that_site_now_A": 2.66, "Y_to_that_A": 4.43, "over_the_lowest_form_eV": {"r²SCAN": 0.68}}], "lowest_form_over_the_lowest_state_of_Y_here_eV": {"r²SCAN": 2.39, "PBEsol": 2.39, "RPBE": 2.14}, "main_hops": [{"hop": 1, "between_forms": ["A", "A"], "atoms_that_move_A": [["Y", 1.81]], "Y_at_the_top": {"neighbours_A": {"Mo": [2.79, 2.79, 2.79, 2.79, 2.79, 2.79]}, "next_atom_beyond_those_A": 3.4, "Voronoi_volume_A3": 21.0, "Bader_charge_e": 1.33}, "top_over_its_two_ends_eV": {"r²SCAN": [0.29, 0.29]}, "top_over_the_lowest_form_eV": {"r²SCAN": 0.29}}, {"hop": 2, "between_forms": ["A", "B"], "atoms_that_move_A": [["Mo", 2.63]], "Mo_at_the_top": {"neighbours_A": {"Mo": [2.6, 2.7, 2.7, 2.72, 2.72, 2.81, 3.12, 3.13], "Y": [3.09]}, "next_atom_beyond_those_A": 3.62, "Voronoi_volume_A3": 19.3, "Bader_charge_e": 0.01}, "top_over_its_two_ends_eV": {"r²SCAN": [1.74, 1.06]}, "top_over_the_lowest_form_eV": {"r²SCAN": 1.74}}], "lowest_route_in_any_direction": {"hops_in_a_repeat": 7, "repeat_A": 2.74, "highest_hop": 2, "migration_barrier_eV": {"r²SCAN": 1.74, "PBEsol": 1.61, "RPBE": 1.56}}}, {"defect": "Y as an interstitial, or on a site beside an interstitial Mo atom", "not_calculated": "The learned potential put this defect's forms, and any routes that it found, over 1 eV above another's."}], "at_the_boundary": [{"defect": "Y on a site", "searched": {"PET-MAD": {"starts": 25, "forms": 9}, "r²SCAN": {"forms": 3}}, "forms": [{"form": "A", "Y": {"height_A": 1.39, "neighbours_A": {"Mo": [2.76, 2.77, 2.78, 2.99, 3.0, 3.02, 3.03, 3.04, 3.09, 3.3, 3.42]}, "next_atom_beyond_those_A": 3.48, "Voronoi_volume_A3": 19.3, "from_the_nearest_Mo_site_A": 0.52, "Bader_charge_e": 1.37}, "over_the_lowest_form_eV": {"r²SCAN": 0.0}}], "lowest_form_over_the_lowest_state_of_Y_here_eV": {"r²SCAN": 0.0, "PBEsol": 0.0, "RPBE": 0.0}}, {"defect": "Y in place of Mo, with one Mo vacancy", "searched": {"PET-MAD": {"starts": 261, "forms": 286, "paths": 391}, "r²SCAN": {"forms": 22, "paths": 13}}, "forms": [{"form": "A", "Y": {"height_A": 1.33, "neighbours_A": {"Mo": [2.89, 2.91, 2.91, 2.91, 2.95, 3.0, 3.14, 3.23, 3.28, 3.28, 3.32, 3.33, 3.62]}, "next_atom_beyond_those_A": 3.62, "Voronoi_volume_A3": 20.8, "from_the_nearest_Mo_site_A": 0.59, "Bader_charge_e": 1.45}, "emptiest_Mo_site_before_it_was_emptied": {"height_A": 1.21, "neighbours_A": {"Mo": [2.44, 2.57, 2.66, 2.67, 2.67, 2.73, 2.87, 2.95, 3.05, 3.05, 3.05]}, "next_atom_beyond_those_A": 3.91, "Voronoi_volume_A3": 15.4}, "nearest_atom_to_that_site_now_A": 2.18, "Y_to_that_A": 2.48, "host_atoms_well_off_their_sites": 3, "over_the_lowest_form_eV": {"r²SCAN": 0.0}}, {"form": "B", "Y": {"height_A": 1.4, "neighbours_A": {"Mo": [2.85, 2.98, 2.99, 3.05, 3.06, 3.13, 3.16, 3.2, 3.2, 3.26, 3.31, 3.39, 3.39, 3.42, 3.43]}, "next_atom_beyond_those_A": 3.67, "Voronoi_volume_A3": 21.0, "from_the_nearest_Mo_site_A": 0.53, "Bader_charge_e": 1.51}, "emptiest_Mo_site_before_it_was_emptied": {"height_A": 1.92, "neighbours_A": {"Mo": [2.66, 2.67, 2.67, 2.73, 2.74, 2.75, 2.76, 3.11, 3.18, 3.18, 3.19, 3.22, 3.29]}, "next_atom_beyond_those_A": 3.83, "Voronoi_volume_A3": 17.0}, "nearest_atom_to_that_site_now_A": 1.38, "Y_to_that_A": 4.44, "host_atoms_well_off_their_sites": 4, "over_the_lowest_form_eV": {"r²SCAN": 0.13}}, {"form": "C", "Y": {"height_A": 1.35, "neighbours_A": {"Mo": [2.86, 2.97, 2.99, 3.05, 3.08, 3.12, 3.17, 3.2, 3.21, 3.26, 3.32, 3.38, 3.38, 3.42, 3.44]}, "next_atom_beyond_those_A": 3.68, "Voronoi_volume_A3": 21.0, "from_the_nearest_Mo_site_A": 0.66, "Bader_charge_e": 1.51}, "emptiest_Mo_site_before_it_was_emptied": {"height_A": 1.92, "neighbours_A": {"Mo": [2.66, 2.67, 2.67, 2.73, 2.74, 2.75, 2.76, 3.11, 3.18, 3.18, 3.19, 3.22, 3.29]}, "next_atom_beyond_those_A": 3.83, "Voronoi_volume_A3": 17.0}, "nearest_atom_to_that_site_now_A": 1.45, "Y_to_that_A": 4.42, "host_atoms_well_off_their_sites": 2, "over_the_lowest_form_eV": {"r²SCAN": 0.2}}, {"form": "D", "Y": {"height_A": 1.33, "neighbours_A": {"Mo": [2.74, 2.77, 2.88, 2.95, 3.0, 3.09, 3.1, 3.14, 3.36, 3.36]}, "next_atom_beyond_those_A": 3.47, "Voronoi_volume_A3": 21.3, "from_the_nearest_Mo_site_A": 0.61, "Bader_charge_e": 1.4}, "emptiest_Mo_site_before_it_was_emptied": {"height_A": 0.01, "neighbours_A": {"Mo": [2.73, 2.74, 2.83, 2.85, 2.86, 2.87, 2.95, 2.96, 3.11, 3.12, 3.19, 3.22, 3.29, 3.31]}, "next_atom_beyond_those_A": 4.46, "Voronoi_volume_A3": 18.1}, "nearest_atom_to_that_site_now_A": 2.71, "Y_to_that_A": 2.78, "over_the_lowest_form_eV": {"r²SCAN": 2.26}}, {"form": "E", "Y": {"height_A": 1.32, "neighbours_A": {"Mo": [2.73, 2.76, 2.89, 2.96, 3.0, 3.09, 3.12, 3.14, 3.36, 3.36]}, "next_atom_beyond_those_A": 3.47, "Voronoi_volume_A3": 21.3, "from_the_nearest_Mo_site_A": 0.61, "Bader_charge_e": 1.39}, "emptiest_Mo_site_before_it_was_emptied": {"height_A": 0.01, "neighbours_A": {"Mo": [2.73, 2.74, 2.83, 2.85, 2.86, 2.87, 2.95, 2.96, 3.11, 3.12, 3.19, 3.22, 3.29, 3.31]}, "next_atom_beyond_those_A": 4.46, "Voronoi_volume_A3": 18.1}, "nearest_atom_to_that_site_now_A": 2.75, "Y_to_that_A": 2.75, "over_the_lowest_form_eV": {"r²SCAN": 2.28}}, {"form": "F", "Y": {"height_A": 0.04, "neighbours_A": {"Mo": [2.84, 2.9, 2.92, 2.94, 2.96, 2.97, 3.0, 3.01, 3.23, 3.24, 3.26, 3.34, 3.37]}, "next_atom_beyond_those_A": 4.41, "Voronoi_volume_A3": 20.6, "from_the_nearest_Mo_site_A": 0.1, "Bader_charge_e": 1.37}, "emptiest_Mo_site_before_it_was_emptied": {"height_A": 1.91, "neighbours_A": {"Mo": [2.66, 2.67, 2.67, 2.73, 2.74, 2.75, 2.77, 3.12, 3.18, 3.18, 3.19, 3.19, 3.31]}, "next_atom_beyond_those_A": 3.83, "Voronoi_volume_A3": 17.0}, "nearest_atom_to_that_site_now_A": 2.44, "Y_to_that_A": 3.1, "over_the_lowest_form_eV": {"r²SCAN": 2.36}}, {"form": "G", "Y": {"height_A": 0.06, "neighbours_A": {"Mo": [2.85, 2.89, 2.92, 2.95, 2.97, 2.99, 2.99, 3.01, 3.23, 3.23, 3.24, 3.34, 3.37]}, "next_atom_beyond_those_A": 4.41, "Voronoi_volume_A3": 20.6, "from_the_nearest_Mo_site_A": 0.09, "Bader_charge_e": 1.38}, "emptiest_Mo_site_before_it_was_emptied": {"height_A": 1.92, "neighbours_A": {"Mo": [2.66, 2.67, 2.67, 2.73, 2.74, 2.75, 2.76, 3.11, 3.18, 3.18, 3.19, 3.22, 3.29]}, "next_atom_beyond_those_A": 3.83, "Voronoi_volume_A3": 17.0}, "nearest_atom_to_that_site_now_A": 2.42, "Y_to_that_A": 3.13, "over_the_lowest_form_eV": {"r²SCAN": 2.38}}], "lowest_form_over_the_lowest_state_of_Y_here_eV": {"r²SCAN": 0.26, "PBEsol": 0.28, "RPBE": 0.21}, "main_hops": [{"hop": 1, "between_forms": ["one that isn't listed", "D"], "atoms_that_move_A": [["Mo", 2.69]], "Mo_at_the_top": {"height_A": 0.8, "neighbours_A": {"Mo": [2.41, 2.57, 2.57, 2.66]}, "next_atom_beyond_those_A": 3.09, "Voronoi_volume_A3": 20.8, "Bader_charge_e": 0.06}, "top_over_the_lowest_form_eV": {"r²SCAN": 2.92}}, {"hop": 2, "between_forms": ["one that isn't listed", "E"], "atoms_that_move_A": [["Mo", 2.75]], "Mo_at_the_top": {"height_A": 0.81, "neighbours_A": {"Mo": [2.41, 2.57, 2.57, 2.64]}, "next_atom_beyond_those_A": 3.08, "Voronoi_volume_A3": 20.8, "Bader_charge_e": 0.06}, "top_over_the_lowest_form_eV": {"r²SCAN": 2.99}}, {"hop": 3, "between_forms": ["F", "E"], "atoms_that_move_A": [["Y", 2.66]], "Y_at_the_top": {"height_A": 0.52, "neighbours_A": {"Mo": [2.59, 2.65, 2.87, 2.89, 2.97, 2.99]}, "next_atom_beyond_those_A": 3.48, "Voronoi_volume_A3": 23.5, "Bader_charge_e": 1.33}, "top_over_its_two_ends_eV": {"r²SCAN": [0.63, 0.71]}, "top_over_the_lowest_form_eV": {"r²SCAN": 2.99}}, {"hop": 4, "between_forms": ["G", "D"], "atoms_that_move_A": [["Y", 2.69]], "Y_at_the_top": {"height_A": 0.53, "neighbours_A": {"Mo": [2.6, 2.66, 2.86, 2.89, 2.96, 2.99]}, "next_atom_beyond_those_A": 3.48, "Voronoi_volume_A3": 23.6, "Bader_charge_e": 1.33}, "top_over_its_two_ends_eV": {"r²SCAN": [0.66, 0.78]}, "top_over_the_lowest_form_eV": {"r²SCAN": 3.04}}], "lowest_route_along_[1-10]": {"hops_in_a_repeat": 12, "repeat_A": {"[1-10]": 4.46, "[11-2]": 0.0}, "highest_hop": 3, "migration_barrier_eV": {"r²SCAN": 2.99, "PBEsol": 3.11, "RPBE": 2.84}}, "lowest_route_along_[11-2]": {"hops_in_a_repeat": 13, "repeat_A": {"[1-10]": 2.23, "[11-2]": 3.86}, "highest_hop": 4, "migration_barrier_eV": {"r²SCAN": 3.04, "PBEsol": 3.15, "RPBE": 2.88}}}, {"defect": "Y as an interstitial, or on a site beside an interstitial Mo atom", "searched": {"PET-MAD": {"starts": 208, "forms": 93, "paths": 2128}, "r²SCAN": {"forms": 26, "paths": 20, "further_tops_looked_at": 60}}, "forms": [{"form": "A", "Y": {"height_A": 1.27, "neighbours_A": {"Mo": [2.76, 2.79, 2.79, 3.0, 3.01, 3.02, 3.05, 3.15, 3.18, 3.32, 3.46]}, "next_atom_beyond_those_A": 3.49, "Voronoi_volume_A3": 19.7, "from_the_nearest_Mo_site_A": 0.67, "Bader_charge_e": 1.37}, "Mo_atom_farthest_off_a_site": {"height_A": 0.28, "neighbours_A": {"Mo": [2.32, 2.47, 2.64, 2.65, 2.66, 2.72, 2.79, 2.94, 2.98, 3.0, 3.02]}, "next_atom_beyond_those_A": 3.38, "Voronoi_volume_A3": 14.4, "from_the_nearest_Mo_site_A": 1.65}, "Y_to_that_A": 4.53, "host_atoms_well_off_their_sites": 3, "over_the_lowest_form_eV": {"r²SCAN": 0.0}}, {"form": "B", "Y": {"height_A": 1.27, "neighbours_A": {"Mo": [2.76, 2.78, 2.78, 3.01, 3.02, 3.04, 3.04, 3.08, 3.17, 3.32]}, "next_atom_beyond_those_A": 3.49, "Voronoi_volume_A3": 19.7, "from_the_nearest_Mo_site_A": 0.67, "Bader_charge_e": 1.36}, "Mo_atom_farthest_off_a_site": {"height_A": 0.28, "neighbours_A": {"Mo": [2.32, 2.47, 2.61, 2.66, 2.67, 2.7, 2.87, 2.88, 2.97, 3.0, 3.02]}, "next_atom_beyond_those_A": 3.48, "Voronoi_volume_A3": 14.4, "from_the_nearest_Mo_site_A": 1.65}, "Y_to_that_A": 4.48, "host_atoms_well_off_their_sites": 3, "over_the_lowest_form_eV": {"r²SCAN": 0.08}}, {"form": "C", "Y": {"height_A": 1.1, "neighbours_A": {"Mo": [2.58, 2.8, 2.81, 2.83, 2.91, 2.96, 3.02, 3.02, 3.1, 3.24, 3.25, 3.27]}, "next_atom_beyond_those_A": 3.82, "Voronoi_volume_A3": 18.6, "from_the_nearest_Mo_site_A": 0.19, "Bader_charge_e": 1.2}, "Mo_atom_farthest_off_a_site": {"height_A": 0.1, "neighbours_A": {"Mo": [2.32, 2.37, 2.63, 2.71, 2.77, 2.77, 2.93, 2.94, 2.94, 2.98], "Y": [2.91]}, "next_atom_beyond_those_A": 3.78, "Voronoi_volume_A3": 14.6, "from_the_nearest_Mo_site_A": 1.83}, "Y_to_that_A": 2.91, "host_atoms_well_off_their_sites": 1, "over_the_lowest_form_eV": {"r²SCAN": 1.77}}, {"form": "D", "Y": {"height_A": 1.09, "neighbours_A": {"Mo": [2.58, 2.8, 2.81, 2.83, 2.9, 2.97, 3.01, 3.03, 3.09, 3.25, 3.25, 3.27]}, "next_atom_beyond_those_A": 3.82, "Voronoi_volume_A3": 18.5, "from_the_nearest_Mo_site_A": 0.21, "Bader_charge_e": 1.2}, "Mo_atom_farthest_off_a_site": {"height_A": 0.08, "neighbours_A": {"Mo": [2.32, 2.37, 2.63, 2.71, 2.77, 2.78, 2.93, 2.94, 2.95, 2.97], "Y": [2.9]}, "next_atom_beyond_those_A": 3.77, "Voronoi_volume_A3": 14.6, "from_the_nearest_Mo_site_A": 1.84}, "Y_to_that_A": 2.9, "host_atoms_well_off_their_sites": 1, "over_the_lowest_form_eV": {"r²SCAN": 1.79}}, {"form": "E", "Y": {"height_A": 0.19, "neighbours_A": {"Mo": [2.7, 2.99, 3.02, 3.08, 3.1, 3.16, 3.19, 3.23, 3.26, 3.26, 3.31, 3.34]}, "next_atom_beyond_those_A": 3.79, "Voronoi_volume_A3": 22.8, "from_the_nearest_Mo_site_A": 0.77, "Bader_charge_e": 1.44}, "Mo_atom_farthest_off_a_site": {"height_A": 0.13, "neighbours_A": {"Mo": [2.33, 2.39]}, "next_atom_beyond_those_A": 2.65, "Voronoi_volume_A3": 15.0, "from_the_nearest_Mo_site_A": 1.81}, "Y_to_that_A": 3.1, "host_atoms_well_off_their_sites": 2, "over_the_lowest_form_eV": {"r²SCAN": 2.82}}, {"form": "F", "Y": {"height_A": 0.24, "neighbours_A": {"Mo": [2.72, 2.95, 3.05, 3.08, 3.14, 3.17, 3.19, 3.19, 3.22, 3.26, 3.38, 3.4]}, "next_atom_beyond_those_A": 3.71, "Voronoi_volume_A3": 22.7, "from_the_nearest_Mo_site_A": 0.72, "Bader_charge_e": 1.45}, "Mo_atom_farthest_off_a_site": {"height_A": 0.04, "neighbours_A": {"Mo": [2.35, 2.35]}, "next_atom_beyond_those_A": 2.71, "Voronoi_volume_A3": 15.3, "from_the_nearest_Mo_site_A": 1.89}, "Y_to_that_A": 3.14, "host_atoms_well_off_their_sites": 2, "over_the_lowest_form_eV": {"r²SCAN": 2.97}}], "lowest_form_over_the_lowest_state_of_Y_here_eV": {"r²SCAN": 0.98, "PBEsol": 1.0, "RPBE": 0.92}, "main_hops": [{"hop": 1, "between_forms": ["one that isn't listed", "C"], "atoms_that_move_A": [["Mo", 2.36], ["Y", 2.35]], "Y_at_the_top": {"height_A": 0.64, "neighbours_A": {"Mo": [2.61, 2.64, 2.89, 2.98, 3.16, 3.24, 3.28]}, "next_atom_beyond_those_A": 3.35, "Voronoi_volume_A3": 21.9, "Bader_charge_e": 1.35}, "top_over_the_lowest_form_eV": {"r²SCAN": 3.12}}, {"hop": 2, "between_forms": ["one that isn't listed", "one that isn't listed"], "atoms_that_move_A": [["Mo", 2.74]], "Mo_at_the_top": {"height_A": 2.15, "neighbours_A": {"Mo": [2.32, 2.5, 2.6, 2.6, 2.76]}, "next_atom_beyond_those_A": 3.04, "Voronoi_volume_A3": 17.7, "Bader_charge_e": -0.1}, "top_over_the_lowest_form_eV": {"r²SCAN": 3.17}}, {"hop": 3, "between_forms": ["C", "E"], "atoms_that_move_A": [["Mo", 2.09], ["Y", 1.9]], "Y_at_the_top": {"height_A": 0.67, "neighbours_A": {"Mo": [2.54, 2.84, 2.86, 2.98]}, "next_atom_beyond_those_A": 3.28, "Voronoi_volume_A3": 23.4, "Bader_charge_e": 1.37}, "top_over_its_two_ends_eV": {"r²SCAN": [1.41, 0.37]}, "top_over_the_lowest_form_eV": {"r²SCAN": 3.19}}, {"hop": 4, "between_forms": ["F", "D"], "atoms_that_move_A": [["Mo", 2.19], ["Y", 1.95]], "Y_at_the_top": {"height_A": 0.62, "neighbours_A": {"Mo": [2.55, 2.84, 2.86, 2.94]}, "next_atom_beyond_those_A": 3.3, "Voronoi_volume_A3": 23.3, "Bader_charge_e": 1.37}, "top_over_its_two_ends_eV": {"r²SCAN": [0.28, 1.46]}, "top_over_the_lowest_form_eV": {"r²SCAN": 3.25}}], "lowest_route_along_[1-10]": {"hops_in_a_repeat": 8, "repeat_A": {"[1-10]": 4.46, "[11-2]": 0.0}, "highest_hop": 3, "migration_barrier_eV": {"r²SCAN": 3.19, "PBEsol": 3.23, "RPBE": 2.98}}, "lowest_route_along_[11-2]": {"hops_in_a_repeat": 9, "repeat_A": {"[1-10]": 2.23, "[11-2]": 3.86}, "highest_hop": 4, "migration_barrier_eV": {"r²SCAN": 3.25, "PBEsol": 3.27, "RPBE": 3.02}}}], "result": {"in the perfect crystal": {"carried_in_r²SCAN_by": "Y in place of Mo, with one Mo vacancy", "activation_energy_eV": {"r²SCAN": 4.13, "PBEsol": 3.99, "RPBE": 3.7}}, "along [1-10]": {"carried_in_r²SCAN_by": "Y in place of Mo, with one Mo vacancy", "activation_energy_eV": {"r²SCAN": 3.25, "PBEsol": 3.39, "RPBE": 3.06}}, "along [11-2]": {"carried_in_r²SCAN_by": "Y in place of Mo, with one Mo vacancy", "activation_energy_eV": {"r²SCAN": 3.3, "PBEsol": 3.43, "RPBE": 3.09}}, "segregation_energy_eV_negative_if_bound": {"r²SCAN": -1.33, "PBEsol": -1.16, "RPBE": -1.18}, "easiest_top_over_the_lowest_state_in_the_perfect_crystal_eV": {"r²SCAN": 1.92, "PBEsol": 2.23, "RPBE": 1.87}, "easiest_direction_less_the_perfect_crystal_eV": {"r²SCAN": -0.88, "PBEsol": -0.6, "RPBE": -0.64}, "agreement": "The methods agree on the sign. In r²SCAN, PBEsol and RPBE the activation energy is lower along the boundary. They span 0.28 eV, or 32% of the largest.", "with_the_segregation_energy_counted": {"about": "That difference plus the segregation energy is the change in the activation energy of the flux of Y, while it's dilute and in equilibrium with the perfect crystal. A strongly bound one soon fills its sites, and then gains less.", "easiest_direction_less_the_perfect_crystal_eV": {"r²SCAN": -2.2, "PBEsol": -1.77, "RPBE": -1.83}, "agreement": "The methods agree on the sign. In r²SCAN, PBEsol and RPBE that flux has a lower activation energy along the boundary. They span 0.43 eV, or 20% of the largest."}, "log10_rates": {"about": "The common logarithm of (kT/h) exp(−E/kT), per second, with that activation energy as E. The prefactor is assumed, and entropies and correlation are left out, so it may be off by a few powers of ten.", "at_100_C": {"easiest direction": {"r²SCAN": -31.0, "PBEsol": -32.9, "RPBE": -28.4, "spread": 4.5}, "perfect crystal": {"r²SCAN": -42.9, "PBEsol": -41.0, "RPBE": -37.1, "spread": 5.8}}, "at_400_C": {"easiest direction": {"r²SCAN": -11.2, "PBEsol": -12.2, "RPBE": -9.8, "spread": 2.4}, "perfect crystal": {"r²SCAN": -17.8, "PBEsol": -16.7, "RPBE": -14.6, "spread": 3.2}}}}, "structures": {"of": "Y in place of Mo, with one Mo vacancy, at the boundary, relaxed in r²SCAN", "cell_A": [[8.9117, 0.0, 0.0], [4.4559, 7.7178, 0.0], [0.0, 0.0, 27.8113]], "boundary_at_z_A": 13.91, "symbols": "Mo Mo Mo Mo Mo Mo Mo Mo Mo Mo Mo Mo Mo Mo Mo Mo Mo Mo Mo Mo Mo Mo Mo Mo Mo Mo Mo Mo Mo Mo Mo Mo Mo Mo Mo Mo Mo Mo Mo Mo Mo Mo Mo Mo Mo Mo Mo Mo Mo Mo Mo Mo Mo Mo Mo Mo Mo Mo Mo Mo Mo Mo Mo Mo Mo Mo Mo Mo Mo Mo Mo Mo Mo Mo Mo Mo Mo Mo Mo Mo Mo Mo Mo Mo Mo Mo Mo Mo Mo Mo Mo Mo Mo Mo Mo Mo Mo Mo Mo Mo Mo Mo Mo Mo Mo Mo Mo Mo Mo Mo Mo Mo Mo Mo Mo Mo Mo Mo Y", "lowest_form_A": [[3.34, 1.93, 0.01], [1.06, 0.78, 1.22], [5.52, 3.34, 1.92], [5.62, 3.09, 25.91], [1.17, 0.51, 26.6], [5.57, 5.79, 0.01], [3.29, 4.64, 1.22], [7.74, 7.2, 1.92], [7.85, 6.95, 25.91], [3.4, 4.37, 26.6], [7.8, 1.93, 0.01], [5.51, 0.78, 1.22], [9.97, 3.34, 1.92], [10.08, 3.09, 25.91], [5.63, 0.51, 26.6], [10.03, 5.79, 0.01], [7.74, 4.64, 1.22], [12.2, 7.2, 1.92], [12.31, 6.95, 25.91], [7.85, 4.37, 26.6], [3.29, 2.07, 2.86], [1.06, 0.78, 3.79], [5.52, 3.35, 4.7], [3.3, 2.08, 5.61], [1.06, 0.78, 6.52], [5.52, 3.37, 7.48], [3.32, 2.1, 8.34], [1.07, 0.76, 9.2], [3.22, 1.98, 11.1], [1.14, 0.52, 13.09], [5.53, 3.33, 10.34], [3.29, 1.82, 14.04], [5.61, 3.05, 14.96], [1.15, 0.47, 15.84], [3.36, 1.78, 16.75], [5.61, 3.08, 17.66], [1.16, 0.49, 18.58], [3.39, 1.79, 19.48], [5.62, 3.07, 20.39], [1.16, 0.5, 21.3], [3.39, 1.79, 22.22], [5.62, 3.08, 23.13], [1.16, 0.51, 24.03], [3.4, 1.79, 24.96], [5.51, 5.92, 2.87], [3.29, 4.64, 3.79], [7.75, 7.22, 4.69], [5.52, 5.92, 5.61], [3.3, 4.65, 6.53], [7.76, 7.2, 7.4], [5.52, 5.9, 8.39], [3.33, 4.64, 9.34], [7.78, 7.26, 9.98], [5.56, 5.84, 11.16], [3.54, 4.23, 12.96], [5.6, 5.56, 14.02], [7.85, 6.92, 14.92], [3.39, 4.36, 15.84], [5.61, 5.64, 16.74], [7.84, 6.93, 17.66], [3.39, 4.36, 18.57], [5.61, 5.64, 19.48], [7.85, 6.93, 20.39], [3.39, 4.36, 21.3], [5.62, 5.65, 22.22], [7.85, 6.94, 23.14], [3.39, 4.37, 24.02], [5.62, 5.65, 24.96], [7.74, 2.07, 2.86], [5.52, 0.78, 3.79], [9.97, 3.36, 4.69], [7.74, 2.08, 5.61], [5.52, 0.79, 6.53], [9.98, 3.36, 7.41], [7.72, 2.1, 8.34], [5.53, 0.82, 9.25], [9.97, 3.32, 9.97], [7.89, 1.98, 11.09], [7.74, 6.83, 12.37], [10.06, 3.15, 12.39], [7.91, 1.82, 14.04], [10.06, 3.09, 14.93], [5.61, 0.5, 15.83], [7.85, 1.78, 16.75], [10.07, 3.07, 17.66], [5.61, 0.5, 18.55], [7.84, 1.79, 19.48], [10.07, 3.08, 20.39], [5.62, 0.5, 21.3], [7.85, 1.79, 22.22], [10.08, 3.08, 23.14], [5.62, 0.51, 24.02], [7.85, 1.79, 24.96], [9.97, 5.92, 2.86], [7.75, 4.64, 3.79], [12.2, 7.22, 4.69], [9.98, 5.93, 5.6], [7.74, 4.65, 6.53], [12.2, 7.2, 7.4], [9.98, 5.92, 8.35], [7.73, 4.65, 9.33], [12.18, 7.27, 9.98], [10.01, 5.76, 11.22], [7.66, 4.22, 12.95], [12.36, 6.84, 12.37], [10.06, 5.64, 14.01], [12.27, 6.92, 14.93], [7.83, 4.36, 15.84], [10.06, 5.64, 16.73], [12.3, 6.93, 17.66], [7.84, 4.36, 18.57], [10.07, 5.65, 19.48], [12.29, 6.93, 20.39], [7.85, 4.36, 21.3], [10.07, 5.64, 22.22], [12.31, 6.94, 23.14], [7.85, 4.37, 24.02], [10.08, 5.65, 24.96], [5.59, 0.87, 12.57]], "top_of_the_easiest_route_A": [[3.34, 1.93, 0.01], [1.06, 0.78, 1.22], [5.52, 3.34, 1.92], [5.62, 3.09, 25.91], [1.17, 0.51, 26.6], [5.57, 5.79, 0.01], [3.29, 4.64, 1.22], [7.74, 7.2, 1.92], [7.85, 6.95, 25.91], [3.4, 4.37, 26.6], [7.8, 1.93, 0.01], [5.51, 0.78, 1.22], [9.97, 3.34, 1.92], [10.08, 3.09, 25.91], [5.63, 0.51, 26.6], [10.03, 5.79, 0.01], [7.74, 4.64, 1.22], [12.2, 7.2, 1.92], [12.31, 6.95, 25.91], [7.85, 4.37, 26.6], [3.3, 2.06, 2.85], [1.09, 0.77, 3.78], [5.55, 3.35, 4.67], [3.34, 2.06, 5.57], [1.12, 0.78, 6.51], [5.59, 3.36, 7.4], [3.37, 2.07, 8.31], [1.15, 0.78, 9.23], [5.61, 3.35, 10.1], [3.45, 2.1, 10.91], [5.62, 3.32, 12.7], [5.51, 3.08, 15.15], [1.04, 0.51, 15.99], [3.28, 1.8, 16.75], [5.53, 3.09, 17.71], [1.08, 0.51, 18.62], [3.32, 1.8, 19.5], [5.56, 3.08, 20.43], [1.11, 0.51, 21.34], [3.35, 1.79, 22.25], [5.59, 3.08, 23.15], [1.14, 0.51, 24.04], [3.38, 1.79, 24.97], [5.53, 5.92, 2.85], [3.32, 4.63, 3.78], [7.77, 7.21, 4.67], [5.56, 5.92, 5.58], [3.34, 4.63, 6.49], [7.82, 7.21, 7.4], [5.59, 5.92, 8.32], [3.38, 4.66, 9.2], [7.82, 7.21, 10.1], [5.61, 5.94, 11.06], [3.39, 4.63, 11.96], [8.01, 6.91, 12.68], [5.56, 5.76, 13.91], [7.74, 6.88, 15.18], [3.28, 4.36, 15.82], [5.5, 5.63, 16.8], [7.77, 6.93, 17.74], [3.3, 4.36, 18.6], [5.54, 5.65, 19.52], [7.78, 6.94, 20.43], [3.34, 4.36, 21.33], [5.58, 5.65, 22.25], [7.82, 6.94, 23.16], [3.37, 4.37, 24.04], [5.61, 5.65, 24.97], [7.76, 2.06, 2.85], [5.55, 0.77, 3.78], [10.0, 3.35, 4.67], [7.79, 2.06, 5.58], [5.57, 0.78, 6.49], [10.04, 3.36, 7.4], [7.82, 2.06, 8.31], [5.62, 0.76, 9.2], [10.06, 3.33, 10.1], [7.85, 2.03, 11.05], [5.63, 0.76, 11.96], [9.92, 3.56, 12.69], [7.77, 1.92, 13.9], [9.88, 3.17, 15.2], [5.51, 0.51, 15.84], [7.72, 1.79, 16.8], [9.98, 3.11, 17.74], [5.52, 0.51, 18.6], [7.77, 1.79, 19.52], [10.01, 3.08, 20.43], [5.56, 0.51, 21.33], [7.8, 1.79, 22.25], [10.04, 3.08, 23.16], [5.6, 0.52, 24.04], [7.84, 1.79, 24.97], [9.98, 5.92, 2.86], [7.77, 4.63, 3.78], [12.24, 7.22, 4.68], [10.02, 5.92, 5.57], [7.8, 4.64, 6.48], [12.27, 7.21, 7.39], [10.05, 5.93, 8.31], [7.84, 4.64, 9.21], [12.33, 7.22, 10.11], [10.15, 5.95, 10.99], [7.79, 4.57, 11.91], [12.38, 7.23, 12.66], [10.11, 5.84, 13.91], [12.26, 6.98, 15.09], [7.72, 4.37, 15.86], [10.01, 5.68, 16.78], [12.2, 6.94, 17.71], [7.77, 4.37, 18.61], [10.01, 5.66, 19.53], [12.24, 6.94, 20.42], [7.79, 4.37, 21.34], [10.04, 5.65, 22.25], [12.27, 6.94, 23.15], [7.82, 4.37, 24.04], [10.07, 5.65, 24.97], [2.25, 1.31, 13.39]]}, "run_times": ["search for forms and paths on the learned potential PET-MAD, 35 runs (119 to 129 atoms): 2 to 2,747 s each on 8 vCPUs (AMD EPYC, AMD EPYC 9755, Intel Xeon).", "search for forms and paths on the learned potential PET-MAD, 4 runs (119 to 121 atoms): 20 to 3,025 s each on 16 vCPUs (AMD EPYC, AMD EPYC 9755, Intel Xeon).", "force constants on the learned potential PET-MAD, from which DFT's optimiser starts, 33 runs (119 to 121 atoms): 27 to 194 s each on 8 vCPUs (AMD EPYC, AMD EPYC 9755, Intel Xeon).", "r²SCAN relaxations of forms, paths and saddles in the DFT code, 37 runs (119 to 121 atoms): 14 to 230 s each on one H100.", "r²SCAN single point, with a search for lower electronic states, in the DFT code, 27 runs (119 to 128 atoms): 33 to 75 s each on one H100.", "PBEsol stresses of the perfect crystal, for its lattice, in the DFT code (1 atoms): 5 s on 16 vCPUs (AMD EPYC).", "PBEsol single point, with a search for lower electronic states, in the DFT code, 11 runs (119 to 128 atoms): 20 to 31 s each on one H100.", "RPBE stresses of the perfect crystal, for its lattice, in the DFT code (1 atoms): 4 s on 16 vCPUs (AMD EPYC).", "RPBE single point, with a search for lower electronic states, in the DFT code, 11 runs (119 to 128 atoms): 16 to 30 s each on one H100.", "r²SCAN single point, with a search for lower electronic states, in the DFT code, 2 runs (120 to 128 atoms): 265 to 537 s each on 16 vCPUs (AMD EPYC).", "PBEsol single point, with a search for lower electronic states, in the DFT code, 2 runs (120 to 128 atoms): 143 to 201 s each on 16 vCPUs (AMD EPYC).", "RPBE single point, with a search for lower electronic states, in the DFT code, 2 runs (120 to 128 atoms): 108 to 193 s each on 16 vCPUs (AMD EPYC).", "r²SCAN relaxations of forms, paths and saddles in the DFT code, 5 runs (127 to 128 atoms): 498 to 2,194 s each on 8 vCPUs (AMD EPYC 9755)."]}